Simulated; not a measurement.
{"formula": "BiRuSe", "space_group": "P2_1/c", "property": "point defect", "of": {"defect": "interstitial H"}, "method": {"name": "DD-RSH-CAM supercell at one k-point, with the atoms held where r²SCAN left them after a search in PBEsol, and corrected for its size", "program": "VASP 6.6.1, with our DFT code for the band gap and the permittivities, and pydefect 0.10.1 for the correction", "known_error": "Hydrogen's levels were 0.13 eV from measured ones on average in eight semiconductors."}, "notes": ["Charges from +1 to −1 were calculated, in a supercell of 48 atoms whose images lie 9.7 Å apart. There, at one mean-value k-point, away from Γ, VASP relaxed 13 defect structures with PBEsol, and then, with r²SCAN, the best at each charge that the defect held. A relaxation stops, often at its first step in the second functional, once it is predicted to gain under 4 meV more in the first or 8 meV in the second, and that gain is counted. One that runs out of steps may have up to 50 meV left. The size correction (after Kumagai and Oba) uses a static permittivity of 35 to 39 by axis.", "This method can miss carriers that trap themselves on low-spin Co in its oxides, so it may miss one on Ru here, and a shallow level may in truth be deep.", "Only its likeliest places were calculated, so a lower one may have been missed. Only the nearest neighbours are listed, so longer bonds may be left out.", "A shallow level's depth isn't the hybrid's own, since the model takes its mass and permittivity from the study in r²SCAN.", "The remaining notes are on the crystal's structure and ground state.", "Without spin–orbit coupling, the gap in r²SCAN of a compound of Pb, Bi or Po can be far wider than the real one, as it is in PbTe and Bi₂Te₃."], "caution": "Some of these results are doubtful; see the notes after them.", "values": {"host_band_gap_eV": 0.83, "stable_charges": [1, 0], "transition_levels": [{"charges": "+1/0", "above_valence_band_eV": 0.83, "below_conduction_band_eV": 0.0, "kind": "shallow donor"}]}, "structure": {"cell": {"a": 6.55, "b": 6.444, "c": 6.568, "beta": 113.34}, "sites": [["Bi", "4e", 0.145, 0.1375, 0.3749], ["Ru", "4e", 0.2966, 0.5123, 0.3024], ["Se", "4e", 0.3524, 0.6356, 0.6761]], "relaxed_in": "r²SCAN", "starting_structure": "a calculated one, made by putting other elements into a structure from the Materials Project or the Crystallography Open Database and relaxing it with the learned potential PET-OMat"}, "ground_state": {"method": "r²SCAN", "program": "our DFT code", "energy_above_hull_meV_per_atom": 0, "magnetic_order": "none"}, "notes_on_the_results": {"notes": ["VASP then ran DD-RSH-CAM on two of the defect's structures and on the perfect cell, with the atoms held. Those are the states that were stable in r²SCAN or might become so, and the hybrid hasn't tested any other charge. The valence-band top is the perfect cell's highest level, moved by r²SCAN's step from its k-point to the true top, and the gap of 0.8 eV is DD-RSH-CAM's by our DFT code. These values leave out spin–orbit coupling, which narrows the ground state's gap by 0.05 eV. DD-RSH-CAM's share of exact exchange falls from 100% at short range to 4% at long range, which is the inverse of the crystal's electronic permittivity, and is half way between at 0.4 Å. Where a band edge is made of d levels whose shell isn't full, DD-RSH-CAM's gap can be far too wide: by 1 to 3 eV in the monoxides from MnO to NiO (Liu et al., 2020, J. Phys.: Condens. Matter 32, 015502). In our tests it is 0.7 eV too wide in TiO₂, whose shell is empty, and in LiCoO₂, whose cobalt has no moment, it is 6.5 eV where HSE06 gives 4.2.", "As the Fermi level rises through the gap, the defect's charge goes from +1 to 0. (+1/0) is shallow: no deeper state of its electron was found, and a hydrogen-like model with a calculated band mass of 0.59 free-electron masses binds it by under 0.01 eV. No negative state was found to be stable in the gap.", "Counting from the valence-band top, the study from r²SCAN's energies, in HSE06's gap of 0.9 eV, has (+1/0) shallow, under 0.01 eV from the conduction-band bottom by a hydrogen-like model.", "At a charge of +1, it has 1 Ru at 1.61 Å.", "In DD-RSH-CAM some of the charge is in a band at a charge of 0, so that state is left out.", "These further numbers aren't settled. A state at a charge of 0 isn't counted, since some of the charge is in a band. If it is counted, then by DD-RSH-CAM's own states, at +1 and 0, (+1/0) lies 0.19 eV below the conduction-band bottom. The energy of so spread an electron depends on the cell. At its one k-point, the perfect crystal's lowest empty level lies 0.05 eV above the conduction-band bottom, and the electron gains up to 0.08 eV by exchange with itself."]}, "run_times": {"this_property": ["Our DFT code, r²SCAN DFPT permittivity and Born charges with their ground state (12 atoms, 150 k-points, further k-points of its own for the field's response): 2.4 min on 16 vCPUs (AMD EPYC).", "Our DFT code, RPA@r²SCAN dielectric matrix at one q-point with its ground state (12 atoms, 4 k-points, 1,062 empty bands, 150 eV screening cutoff): 36 s on 16 vCPUs (AMD EPYC).", "Our DFT code, DD-RSH-CAM single point, 2 runs (12 atoms, 64 k-points): 3.7 to 3.8 min each on 16 vCPUs (AMD EPYC).", "Our DFT code, DD-RSH-CAM's screened stand-in single point with band energies (12 atoms, 64 k-points, bands at 6 k-points): 4.7 min on 16 vCPUs (AMD EPYC).", "Our DFT code, r²SCAN single point (12 atoms, 40 k-points): 11 s on 4 vCPUs (AMD EPYC).", "Our DFT code, HSE06 single point with band energies (12 atoms, 64 k-points, bands at 6 k-points): 3.3 min on 16 vCPUs (AMD EPYC).", "Our DFT code, HSE06 single point (12 atoms, 64 k-points): 2.4 min on 16 vCPUs (AMD EPYC).", "Our DFT code, r²SCAN single point with band energies (12 atoms, 80 k-points, bands at 4 k-points): 16 s on 4 vCPUs (AMD EPYC).", "Our DFT code, r²SCAN DFPT Γ-point phonons, permittivity and Born charges with their ground state (12 atoms, 150 k-points, further k-points of its own for the field's response): 4.4 min on 16 vCPUs (AMD EPYC).", "pydefect, finite-size charge corrections, 14 runs: 2 to 3 s each on 4 vCPUs (AMD EPYC), summing to 29 s.", "Its runs, timed or not, include those on the perfect crystal, and the semilocal search for the defect's structures."]}}